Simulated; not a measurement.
{"formula": "NiW0.5Mo0.5O4", "space_group": "P2/c", "property": "random alloy", "of": {"alloy": "NiW1-xMoxO4", "x": 0.5}, "method": {"name": "r²SCAN+U (U = 2.4 eV on Ni, 2.7 eV on Mo and 3 eV on W) on a special quasirandom cell of 96 atoms, at 0 K and without the entropy of mixing; the gap is HSE06's without spin–orbit coupling, from that cell's highest filled level to its lowest empty one", "program": "The DFT code, and icet 4.0 for the arrangement", "known_error": "In our tests on 44 magnetic insulators of 3d metals, HSE06 missed the measured gap, mostly an edge of absorption, by 0.7 eV on average, and was usually too wide."}, "notes": ["The gap is that of one small arrangement, whose outermost levels may lie on a few atoms, so it can differ in a larger cell.", "In our tests two codes' mixing energies differed by up to 1.3 meV per atom, which here would be 0.03 eV in the interaction parameter.", "r²SCAN+U can choose the wrong magnetic order for an end member, or give one to a crystal that really has none.", "The distances are means over each shared site's 6 nearest atoms.", "The formation energy is relative to Ni's fitted energy, Mo's fitted energy, W's fitted energy and O₂'s fitted energy."], "values": {"band_gap_eV": 3.48, "mixing_energy_meV_per_atom": -0.1, "interaction_parameter_eV_per_shared_site": -0.003, "formation_energy_eV_per_atom": -1.841, "net_spin_moment_μB_per_atom": 0.0, "mean_sizes_of_spin_moments_in_atomic_spheres_μB": {"Ni": 1.69}, "density_g_per_cm3": 6.81, "volume_Å3_per_atom": 10.66, "volume_above_vegards_law_percent": -0.1, "mean_nearest_neighbour_distances_Å": {"W–O": 1.94, "Mo–O": 1.94}}, "structure": {"cell": {"a": 4.604, "b": 5.679, "c": 4.895, "beta": 89.63}, "sites": [["Ni", "2e", 0, 0.1596, 0.25], [{"W": 0.5, "Mo": 0.5}, "2f", 0.5, 0.6828, 0.25], ["O", "4g", 0.2422, 0.1223, 0.5957], ["O", "4g", 0.2802, 0.392, 0.0672]], "relaxed_in": "r²SCAN+U", "starting_structure": "one between the relaxed NiWO4 and NiMoO4, both begun in the structure of NiWO4, which is a measured one from the Crystallography Open Database"}, "ground_state": {"method": "r²SCAN+U", "program": "dft", "energy_above_hull_meV_per_atom": 0}, "notes_on_the_results": {"notes": ["The cell's spins were started in the antiferromagnetic order that was found for NiWO4. No other start was tried, so a lower state may exist, and a real alloy's spins may be disordered. The mixing energy is taken from each end member's own lowest state, which for NiMoO4 is antiferromagnetic.", "The structure is the supercell's average, in NiWO4's symmetry, and the atoms lie up to 0.04 Å from its sites. A learned potential took the relaxation's first steps, and DFT finished it."]}, "run_times": {"this_property": ["r²SCAN+U single point, 27 runs: from 8 s (12 atoms, 72 k-points, light settings) to 84 s (24 atoms, 150 k-points, spin-polarised) on 4 vCPUs, summing to 8.4 min.", "r²SCAN+U single point, 16 runs (spin-polarised): from 7 s (24 atoms, 36 k-points, light settings) to 9.9 min (96 atoms, 4×4×4 k-mesh) on 16 vCPUs (AMD EPYC), summing to 13 min.", "r²SCAN+U relaxation (12 atoms, 72 k-points, spin-polarised, 7 steps): 41 s on 4 vCPUs (Intel Xeon Platinum 8488C).", "r²SCAN+U relaxation, 2 runs (spin-polarised): 13 s (12 atoms, 72 k-points, 7 steps) and 3.8 min (96 atoms, 12 k-points, 6 steps) on 16 vCPUs (AMD EPYC).", "r²SCAN+U single point with band energies, 3 runs (24 atoms, spin-polarised): from 61 s (150 k-points, bands at 26 k-points) to 69 s (24 k-points, bands at 15 k-points) on 4 vCPUs, summing to 3.3 min.", "r²SCAN+U single point with band energies, 5 runs (spin-polarised): from 25 s (24 atoms, 150 k-points, bands at 30 k-points) to 14 min (96 atoms, 4×4×4 k-mesh, bands at 39 k-points) on 16 vCPUs (AMD EPYC), summing to 26 min.", "r²SCAN+U+SOC single point with band energies (24 atoms, 24 k-points, bands at 15 k-points): 99 s on 16 vCPUs (AMD EPYC).", "The learned potential PET-OMat, first guess at the structure, which DFT may not use (12 atoms): 9 s on 4 vCPUs (AMD EPYC).", "The learned potential PET-OMat, relaxations of the shaken end members, with the choice of their supercell (96 atoms): 41 s on 4 vCPUs (AMD EPYC).", "icet and the learned potential PET-OMat, search for a special quasirandom structure, and its relaxation to start DFT from (96 atoms): 40 s on 4 vCPUs (AMD EPYC).", "HSE06 single point with band energies (96 atoms, 8 k-points, bands at 3 k-points, spin-polarised): 13 min on 32 vCPUs (AMD EPYC).", "Together these used 20 vCPU-hours.", "Of these, the runs added for a random alloy's supercell (methods run: r²SCAN+U, a learned potential, HSE06) used 19 vCPU-hours.", "A calculation may also rest on runs that weren't added for it.", "Its runs, timed or not, include those on its pure end members."]}}